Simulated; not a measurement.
{"formula": "MgAu2O4", "space_group": "I4_1/a", "property": "dielectric response", "method": {"name": "r²SCAN perturbation theory, at 0 K", "program": "dft", "known_error": "In our tests against measurements, in r²SCAN, electronic permittivities over 5, in transition metals' compounds, were typically 16% too high (12 crystals)."}, "notes": ["The indices and the reflectance, at normal incidence, hold well below the gap and above the vibrations, and the polarisability is by Clausius and Mossotti's relation. A single permittivity is a mean over directions, and the single index and the reflectance follow from the mean electronic permittivity. The principal indices are listed lowest first, and the birefringence is their spread.", "Tensors have x along a and y in the plane of a and b, and a Born tensor is that of the atom at its site's listed position, with a row for each direction of the field.", "The listed frequencies are harmonic, at Γ and transverse, with each degenerate set given once, and a negative one is imaginary. Stability away from Γ wasn't calculated.", "The values leave out spin–orbit coupling.", "The remaining notes are on the crystal's structure and ground state.", "In our tests on compounds of Rh, Ir, Pd, Pt or Au with oxygen or a halogen, the gap in r²SCAN was typically 30 to 50% narrower than HSE06's, which may itself be too wide.", "With spin–orbit coupling a gap in r²SCAN is usually too narrow, so it needn't be nearer the real one than the gap without."], "structure": {"origin_choice": 2, "cell": {"a": 5.697, "c": 10.212}, "sites": [["Mg", "4a", 0, 0.25, 0.125], ["Au", "8d", 0, 0, 0.5], ["O", "16f", 0.1852, 0.0607, 0.3351]], "relaxed_in": "r²SCAN", "starting_structure": "a guess, made by putting other elements into another crystal's structure, and relaxing or resizing it with learned potentials"}, "values": {"static_permittivity": null, "electronic_permittivity": 6.78, "ionic_permittivity": null, "refractive_index": 2.6, "principal_refractive_indices": [2.491, 2.491, 2.814], "birefringence": 0.323, "reflectance_below_the_gap": 0.198, "electronic_polarisability_Å3_per_formula_unit": 13.0, "static_permittivity_tensor": null, "electronic_permittivity_tensor": [[6.21, 0, 0], [0, 6.21, 0], [0, 0, 7.92]], "born_charges_e": [{"site": "Mg", "mean": 2.44, "tensor": [[2.6, -0.19, 0], [0.19, 2.6, 0], [0, 0, 2.14]]}, {"site": "Au", "mean": 2.06, "tensor": [[2.92, 0.5, -0.18], [0.55, 0.6, 0.38], [0.41, -0.25, 2.66]]}, {"site": "O", "mean": -1.64, "tensor": [[-1.35, 0.17, 0.69], [0.05, -1.72, -0.62], [0.58, -0.59, -1.87]]}], "infrared_active_frequencies_cm-1": [-75, 124, 145, 163, 170, 260, 371, 382, 550, 565, 612, 613], "permittivity_that_each_adds": null, "other_optical_frequencies_cm-1": [-40, 110, 163, 220, 225, 237, 327, 339, 410, 494, 503, 515, 535, 575, 591, 625, 626], "highest_polar_longitudinal_frequency_cm-1": 675}, "ground_state": {"method": "r²SCAN", "program": "dft", "energy_above_hull_meV_per_atom": 0, "magnetic_order": "none"}, "notes_on_the_results": {"notes": ["The static permittivity is too unsure to count as a result. A vibration at Γ is imaginary, at 75i cm⁻¹, so in r²SCAN the crystal would distort, unless zero-point motion or heat holds it. The ions' response holds only at a minimum. Moving the atoms along the vibration at 75i cm⁻¹ would lower the space group to I4_1. From the electrons and the real vibrations alone, the static permittivity would be 9.60 in the plane of a and b and 9.85 along c, with a mean of 9.68. That leaves out a polar vibration that came out imaginary or at zero, so a real crystal's value may be far higher for a field along that vibration's dipole.", "The lowest optical vibration's kinetic energy is 94% Mg, and the highest one's 100% O.", "The structure's symmetry forbids piezoelectricity."]}, "run_times": {"this_property": ["r²SCAN DFPT Γ-point phonons, permittivity and Born charges with their ground state (14 atoms, 5×5×5 k-mesh, further k-points of its own for the field's response): 33 s on 16 vCPUs (AMD EPYC)."]}}